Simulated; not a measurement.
{"formula": "Ba2Cu(BO3)2", "space_group": "C2/m", "property": "magnetic ordering temperature, exchange couplings and magnons", "method": {"name": "r²SCAN+U (U = 3 eV on Cu) fit to collinear orders' energies, with a classical Monte Carlo", "program": "The DFT code and UppASD 6.0.2", "known_error": "Our tests had too few crystals with such spins to give its error."}, "notes": ["The couplings are from the energies of collinear orders, with the relaxed crystal held. 10 runs were made, in cells of up to 22 atoms. The k-meshes have 30 to 40 points.", "They are fitted to E = −Σ J e·e over pairs of unit vectors, so a positive J favours parallel spins. There are 5 couplings, out to 8.0 Å, which take in those of longer bonds. They have as many terms as there are energies, so nothing tests the fit.", "Without a U, this fit gave KCuF₃ five times its measured temperature, so with spins on Cu its temperatures may be far too high.", "The Curie–Weiss temperature is much rougher than an ordering temperature, and can have the wrong sign where couplings compete.", "A coupling's neighbours are the number of such pairs that an atom of its first site has, on average.", "With the same couplings, quantum spins S would have mean-field and Curie–Weiss temperatures (S + 1)/S times as large as these classical ones.", "With a U the couplings and magnons may still be too strong. Classical spins order too low, which can hide that in the temperature.", "The remaining notes are on the crystal's structure and ground state.", "In our tests on ten oxides and oxychlorides of divalent Cu, the gap in r²SCAN with a U missed measured ones by 0.4 eV on average, and was from 1.0 too narrow to 0.4 too wide.", "r²SCAN+U can choose the wrong magnetic order, or give one to a crystal that really has none."], "caution": "Some of these results are doubtful; see the notes after them.", "values": {"neel_temperature_K": null, "mean_field_temperature_K": 151, "curie_weiss_temperature_K": -150, "model_keeps_the_order": true, "magnon_bandwidth_meV": 78, "fastest_magnon_speed_km_per_s": 60, "mean_spins_with_what_they_induce_μB": {"Cu": 1.0}, "chief_couplings": [{"pair": "Cu–Cu", "distance_Å": 5.05, "neighbours": 2, "spins": "opposed", "J_meV": -19.5}, {"pair": "Cu–Cu", "distance_Å": 5.89, "neighbours": 4, "spins": "half opposed", "J_meV": 0.01}, {"pair": "Cu–Cu", "distance_Å": 6.18, "neighbours": 2, "spins": "opposed", "J_meV": 0.0}, {"pair": "Cu–Cu", "distance_Å": 6.67, "neighbours": 4, "spins": "half opposed", "J_meV": 0.0}, {"pair": "Cu–Cu", "distance_Å": 7.98, "neighbours": 4, "spins": "parallel", "J_meV": 0.0}]}, "structure": {"cell": {"a": 10.636, "b": 5.053, "c": 6.175, "beta": 115.51}, "sites": [["Ba", "4i", 0.1949, 0, 0.6949], ["Cu", "2a", 0, 0, 0], ["B", "4i", 0.4796, 0, 0.2232], ["O", "4i", 0.3419, 0, 0.1706], ["O", "8j", 0.0543, 0.2646, 0.2551]], "relaxed_in": "r²SCAN+U (U = 3 eV on Cu)", "starting_structure": "a calculated one from the Open Quantum Materials Database"}, "ground_state": {"method": "r²SCAN+U", "program": "dft", "energy_above_hull_meV_per_atom": 7, "magnetic_order": "antiferromagnetic"}, "notes_on_the_results": {"notes": ["All of one atom's couplings add up to: Cu +39.0 meV. In such a sum each counts as positive where it favours this order. In the model, parallel spins lie 39 meV per spin above this order, with the structure held.", "In the model this order is stable against every small turn, so no spiral, canting or other order lies lower.", "In a classical Monte Carlo (UppASD) it orders at 6.6 K, against 151 K in mean field. Its couplings of over a twentieth of the strongest join the spins only into chains. The Monte Carlo's figure then rests on what little holds the order together, and on the shape of the sample that was simulated, so it isn't given as a value. Whether and where the real crystal orders would also depend on quantum fluctuations and on the anisotropy, which is left out.", "The magnons are from linear spin-wave theory without anisotropy. The long waves' speed in the slowest direction couldn't be settled.", "The remaining notes are on the crystal's structure and ground state.", "The crystal lies 7 meV per atom above another structure of this formula, one from the Materials Project in space group Pnma."]}, "run_times": {"this_property": ["r²SCAN+U single point, 4 runs (22 atoms, spin-polarised): from 6 s to 9 s (both of those: 40 k-points) on 16 vCPUs (AMD EPYC), summing to 30 s.", "r²SCAN+U single point, 6 runs (22 atoms, spin-polarised): from 44 s (30 k-points) to 58 s (36 k-points) on 4 vCPUs (Intel Xeon), summing to 5.2 min.", "UppASD, classical Heisenberg Monte Carlo temperature scan with the model's ground state and spin waves (2 spins and 16 couplings per cell, supercells of some thousands of spins): 18 s on 16 vCPUs (Intel Xeon).", "Together these used 34 vCPU-minutes."]}}